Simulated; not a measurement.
{"material": "amorphous SiO₂/largely crystalline HfO₂ with an oxide layer of 50% Dy and 50% Gd", "family": "dipole layers between amorphous silica and largely crystalline hafnia", "design": {"dopant": "Dy", "codopant": "Gd", "share": 50}, "added_cations_1e14_per_cm2": {"Dy": 3.63, "Gd": 3.63}, "method": "Learned potentials made this structure. NEP89 quenched the two films, and PET-MAD relaxed them, and then, with every mass set to 25 u, melted the middle of the stack at 5000 K, held it at 3200 K for 4.5 ps, cooled it to 1400 K in 9 ps and then to 100 K, and relaxed it. r²SCAN in VASP at 420 eV (PAW, Γ point, dipole correction) then relaxed it for up to 12 steps, towards 0.12 eV/Å. Atoms tagged 0 stayed where the potentials put them, and those tagged 2 moved as one body. A threshold shift is the vacuum step of a blank, which is the same stack with a layer of HfO₂, less this stack's. The learned potential is poor for open 4f shells, so it melted Y in place of Dy, and only the DFT relaxation tells the two apart. There Dy is trivalent, with its 4f electrons held in the core, so their levels are left out of the gap. The learned potential is poor for open 4f shells, so it melted Y in place of Gd, and only the DFT relaxation tells the two apart. There Gd is trivalent, with its 4f electrons held in the core, so their levels are left out of the gap. Our DFT code has no PAW file of Eu, Gd or Yb with 4f in the core, so VASP calculated these cells. The undoped ones are our DFT code's.", "check_against_measurements": "This method missed its check: for six elements, differences between mean shifts were 0.32 V off, where 0.25 was allowed and predicting no change gives 0.44. That supports a large change's direction, and not its size. The other quantities are unchecked. Measured with Dy alone, in other stacks: about −0.25 V from a 1 nm cap, of which an unknown share reached the interface (Van Elshocht et al., Journal of Vacuum Science and Technology B 27, 209, 2009). Measured with Gd alone, in other stacks: about −0.35 V from a cap of unknown dose, though +0.11 V without the gate's silicon overlayer (Caraveo-Frescas et al., Applied Physics Letters, 2012).", "limits": "There is no silicon channel, gate metal or fixed charge, and the layer was put at the interface by hand. The potentials have no explicit long-range electrostatics. PET-MAD's energies favour large dipoles more than r²SCAN's do, so it probably exaggerates differences between layers. The slab's free faces can set its gap. The melt's height is fixed by an assumed volume for each oxide, which the added thickness mostly repeats.", "note": "This is one small glass. Its step scatters from glass to glass by 0.6 to 1.2 V, depending on the layer, so only the mean of many is a prediction. A state's shares are of its weight inside VASP's PAW spheres, and another division would give other shares.", "caution": "Some of these results are doubtful; see the notes after them.", "zero_of_the_shifts": "The blank only adds HfO₂ to HfO₂, which should shift nothing, yet its vacuum step lies 0.26 ± 0.05 V from that of the stack with no layer, for an unknown cause. So the zero of these shifts is unsure by about that much, and those from the blank were mostly more negative than the measured ones.", "threshold_shift_of_all_cells_V": {"mean": -0.397, "standard_error": 0.07, "cells": 128, "mean_from_the_stack_with_no_layer": -0.133}, "r2SCAN": {"vacuum_step_hafnia_less_silica_eV": 0.938, "slab_gap_eV": 3.05, "highest_filled_state_shares": {"Si": 0.0, "O": 0.91, "Hf": 0.08, "Gd": 0.01, "Dy": 0.0}, "lowest_empty_state_shares": {"Si": 0.34, "O": 0.5, "Hf": 0.01, "Gd": 0.02, "Dy": 0.13}, "threshold_shift_V": -2.179, "largest_force_left_eV_per_angstrom": 0.442, "dopants": {"Dy": {"effective_coordination_number": 4.17, "oxygen_bond_angstrom": 2.199, "share_of_its_oxygens_on_Si": 0.38, "share_of_its_oxygens_on_Hf": 0.56}, "Gd": {"effective_coordination_number": 5.86, "oxygen_bond_angstrom": 2.291, "share_of_its_oxygens_on_Si": 0.32, "share_of_its_oxygens_on_Hf": 0.68}}, "Si_O_Si_bridges": 43, "oxygens_on_one_Si": 10, "O_O_bonds": 0}, "structure_from_the_learned_potentials": {"cell_angstrom": [10.5, 10.5, 29.0], "elements": "Si Si O O O O Si Si O Si Si Si O O Si O O O O O Si Si Si O Si Si O O Si Si O Si O O O O O Si Si O O O O O O O O O O O Si O Si O O O Si O O O Si O O O O O O O O Si Si O O O O O Hf Hf Hf O O O Hf O O O O O Hf O Hf O Hf O O O O Hf O O Hf O Hf Hf Hf O O Hf Hf O Hf O O O O O Hf O O O O O Hf Hf Hf O Hf O Hf O O O O O O Hf O O O O O Hf O Hf Gd O Gd O O Dy Dy O O O Gd Gd O Dy O O Dy O O O", "tags": "11101110100010000010101010011111000100001110011001001010010111100110010111211111121212222121212112221222111211222212111221212112221111222222112111111111111111111111", "positions_angstrom": [[1.804, 0.925, 11.923], [8.007, 1.15, 8.994], [1.81, 5.692, 9.369], [2.651, 1.291, 7.059], [2.995, 7.554, 13.206], [7.704, 9.213, 12.336], [4.23, 8.053, 12.256], [8.625, 1.405, 5.95], [10.014, 8.065, 11.769], [2.862, 2.906, 6.99], [1.826, 6.92, 8.343], [10.411, 3.842, 5.9], [1.19, 4.205, 13.343], [6.499, 3.457, 7.223], [7.624, 4.631, 7.267], [4.256, 3.054, 6.068], [7.015, 5.874, 6.443], [8.949, 10.359, 5.527], [6.552, 4.899, 13.564], [7.37, 8.236, 5.402], [7.973, 1.416, 14.785], [3.783, 0.12, 7.097], [2.019, 4.102, 9.492], [3.461, 9.398, 6.066], [8.457, 8.027, 11.496], [7.291, 8.768, 8.608], [8.755, 1.414, 7.593], [7.481, 2.063, 16.249], [6.625, 9.31, 13.536], [7.619, 3.911, 10.07], [6.815, 8.054, 14.502], [2.479, 3.605, 12.546], [2.096, 7.242, 5.196], [6.136, 8.044, 7.718], [7.091, 1.838, 5.464], [3.824, 4.259, 13.165], [9.135, 4.276, 6.813], [0.604, 6.722, 5.684], [6.324, 7.329, 6.254], [3.176, 3.6, 8.448], [0.559, 1.976, 11.668], [7.804, 2.566, 13.662], [7.133, 2.413, 9.61], [7.843, 4.937, 8.831], [9.776, 2.42, 5.318], [7.735, 8.08, 10.011], [1.699, 8.349, 9.158], [1.421, 3.504, 6.483], [3.222, 7.095, 7.519], [9.057, 3.664, 10.898], [3.409, 7.758, 6.041], [8.639, 8.682, 7.649], [6.486, 5.755, 12.214], [4.869, 7.239, 5.532], [3.705, 8.559, 10.818], [10.0, 7.893, 5.419], [8.78, 8.806, 6.0], [2.208, 0.221, 10.499], [7.026, 10.352, 8.856], [6.493, 4.513, 11.087], [10.163, 2.477, 10.437], [5.26, 6.78, 12.029], [0.636, 3.219, 9.354], [5.224, 0.85, 6.872], [3.758, 9.966, 8.558], [9.318, 0.603, 14.994], [2.544, 3.947, 10.979], [0.204, 5.249, 5.063], [0.657, 6.54, 7.301], [2.814, 9.399, 9.749], [5.748, 2.313, 6.351], [9.31, 1.17, 9.986], [1.07, 5.807, 20.14], [6.554, 2.517, 20.258], [7.928, 2.443, 23.931], [1.515, 3.881, 18.323], [7.522, 6.173, 18.906], [5.074, 4.018, 19.802], [4.477, 7.495, 19.794], [5.105, 9.276, 12.9], [6.232, 0.909, 18.312], [2.678, 5.948, 23.925], [9.403, 6.901, 16.233], [10.37, 2.446, 23.874], [1.141, 10.175, 18.287], [7.93, 5.942, 23.926], [2.672, 9.447, 23.929], [10.324, 7.699, 21.918], [9.075, 7.695, 23.504], [2.947, 7.613, 18.179], [6.488, 9.443, 22.404], [0.84, 2.463, 20.363], [9.076, 0.692, 23.506], [5.791, 7.593, 18.34], [7.601, 4.19, 22.115], [6.753, 9.502, 16.772], [7.533, 6.357, 16.791], [3.822, 0.694, 23.504], [5.074, 0.693, 21.92], [7.603, 0.691, 22.118], [10.429, 4.165, 19.807], [5.075, 7.692, 21.917], [3.822, 7.696, 23.501], [3.824, 4.195, 23.506], [7.655, 9.502, 18.531], [6.449, 9.647, 20.218], [1.251, 9.219, 15.781], [1.238, 5.948, 22.398], [5.803, 7.775, 16.264], [6.07, 5.945, 20.302], [6.488, 5.942, 22.403], [7.602, 7.694, 22.116], [5.074, 4.194, 21.921], [10.326, 0.694, 21.918], [8.426, 7.819, 19.225], [10.371, 5.947, 23.871], [1.958, 5.848, 18.272], [3.91, 2.396, 19.69], [3.675, 0.567, 17.708], [2.352, 7.698, 22.11], [2.353, 0.698, 22.113], [3.796, 9.404, 19.835], [6.487, 2.44, 22.404], [7.712, 2.382, 18.481], [1.236, 9.448, 22.399], [8.872, 0.581, 18.29], [4.912, 0.544, 19.803], [10.366, 9.448, 23.874], [1.239, 2.446, 22.401], [2.677, 2.447, 23.93], [8.549, 4.809, 19.783], [3.745, 5.536, 19.374], [0.921, 1.732, 16.609], [6.358, 4.033, 18.094], [5.113, 9.443, 23.872], [9.075, 4.192, 23.502], [5.119, 2.443, 23.878], [5.121, 5.947, 23.877], [7.924, 9.444, 23.937], [2.353, 4.196, 22.115], [10.44, 5.984, 17.593], [10.312, 0.014, 16.732], [10.325, 4.192, 21.916], [2.655, 9.342, 17.256], [0.887, 8.483, 13.555], [7.954, 6.492, 12.054], [5.372, 0.696, 16.312], [9.466, 3.222, 18.093], [5.075, 5.951, 15.75], [5.559, 2.797, 13.16], [0.339, 3.772, 16.429], [5.2, 2.7, 15.145], [2.067, 5.337, 16.239], [4.271, 9.038, 15.955], [6.735, 4.346, 15.815], [1.934, 1.742, 18.656], [9.044, 4.653, 15.338], [3.311, 5.767, 14.641], [6.705, 0.324, 14.254], [2.927, 1.992, 12.544], [9.518, 4.98, 13.329], [9.264, 8.747, 16.858], [1.489, 10.367, 13.014], [10.175, 6.812, 14.366]]}, "structure_after_r2SCAN": {"cell_angstrom": [10.5, 10.5, 29.0], "elements": "Si Si O O O O Si Si O Si Si Si O O Si O O O O O Si Si Si O Si Si O O Si Si O Si O O O O O Si Si O O O O O O O O O O O Si O Si O O O Si O O O Si O O O O O O O O Si Si O O O O O Hf Hf Hf O O O Hf O O O O O Hf O Hf O Hf O O O O Hf O O Hf O Hf Hf Hf O O Hf Hf O Hf O O O O O Hf O O O O O Hf Hf Hf O Hf O Hf O O O O O O Hf O O O O O Hf O Hf Gd O Gd O O Dy Dy O O O Gd Gd O Dy O O Dy O O O", "tags": "11101110100010000010101010011111000100001110011001001010010111100110010111211111121212222121212112221222111211222212111221212112221111222222112111111111111111111111", "positions_angstrom": [[1.808, 0.831, 11.971], [8.02, 1.133, 8.995], [1.815, 5.683, 9.361], [2.651, 1.291, 7.059], [2.781, 7.283, 13.05], [7.546, 8.95, 12.402], [4.079, 7.815, 12.23], [8.625, 1.405, 5.95], [9.903, 7.893, 11.734], [2.862, 2.906, 6.99], [1.826, 6.92, 8.343], [10.411, 3.842, 5.9], [1.061, 4.094, 13.203], [6.499, 3.457, 7.223], [7.624, 4.631, 7.267], [4.256, 3.054, 6.068], [7.015, 5.874, 6.443], [8.949, 10.359, 5.527], [6.568, 4.617, 13.494], [7.37, 8.236, 5.402], [7.835, 0.978, 14.795], [3.783, 0.12, 7.097], [2.047, 4.099, 9.531], [3.461, 9.398, 6.066], [8.343, 7.865, 11.488], [7.291, 8.768, 8.608], [8.755, 1.414, 7.593], [7.349, 1.577, 16.281], [6.462, 8.919, 13.601], [7.601, 3.878, 10.055], [6.618, 7.593, 14.478], [2.452, 3.583, 12.569], [2.096, 7.242, 5.196], [6.136, 8.044, 7.718], [7.091, 1.838, 5.464], [3.732, 4.209, 13.309], [9.135, 4.276, 6.813], [0.604, 6.722, 5.684], [6.324, 7.329, 6.254], [3.176, 3.6, 8.448], [0.537, 1.844, 11.682], [7.579, 2.169, 13.737], [7.141, 2.392, 9.556], [7.843, 4.937, 8.831], [9.776, 2.42, 5.318], [7.682, 8.041, 9.988], [1.691, 8.354, 9.128], [1.421, 3.504, 6.483], [3.222, 7.095, 7.519], [9.033, 3.599, 10.902], [3.409, 7.758, 6.041], [8.639, 8.682, 7.649], [6.394, 5.567, 12.213], [4.869, 7.239, 5.532], [3.725, 8.431, 10.76], [10.0, 7.893, 5.419], [8.78, 8.806, 6.0], [2.243, 0.147, 10.544], [7.026, 10.352, 8.856], [6.406, 4.417, 10.999], [10.171, 2.423, 10.471], [5.141, 6.561, 12.024], [0.666, 3.196, 9.422], [5.224, 0.85, 6.872], [3.758, 9.966, 8.558], [9.209, 0.185, 14.947], [2.626, 3.938, 10.997], [0.204, 5.249, 5.063], [0.657, 6.54, 7.301], [2.84, 9.35, 9.76], [5.748, 2.313, 6.351], [9.322, 1.131, 9.969], [0.91, 5.192, 20.185], [6.431, 1.945, 20.263], [7.77, 1.83, 23.925], [1.324, 3.338, 18.342], [7.366, 5.644, 18.922], [4.962, 3.454, 19.811], [4.314, 6.904, 19.829], [4.934, 8.98, 13.006], [6.088, 0.425, 18.301], [2.52, 5.335, 23.918], [9.321, 6.473, 16.256], [10.211, 1.833, 23.868], [0.961, 9.608, 18.256], [7.772, 5.329, 23.92], [2.513, 8.834, 23.922], [10.165, 7.086, 21.911], [8.916, 7.082, 23.498], [2.679, 7.085, 18.419], [6.329, 8.83, 22.397], [0.66, 1.861, 20.346], [8.917, 0.079, 23.5], [5.585, 6.949, 18.34], [7.442, 3.577, 22.108], [6.411, 8.977, 16.796], [7.456, 5.871, 16.804], [3.663, 0.081, 23.498], [4.915, 0.08, 21.913], [7.444, 0.078, 22.112], [10.259, 3.581, 19.828], [4.916, 7.079, 21.911], [3.663, 7.083, 23.495], [3.666, 3.582, 23.499], [7.504, 8.994, 18.468], [6.347, 9.096, 20.179], [1.061, 8.749, 15.775], [1.08, 5.335, 22.392], [5.699, 7.152, 16.288], [5.924, 5.357, 20.308], [6.33, 5.329, 22.396], [7.443, 7.081, 22.11], [4.915, 3.58, 21.915], [10.167, 0.081, 21.912], [8.248, 7.313, 19.157], [10.212, 5.334, 23.865], [1.809, 5.287, 18.365], [3.833, 1.809, 19.59], [3.52, -0.143, 17.59], [2.193, 7.085, 22.103], [2.195, 0.084, 22.106], [3.707, 8.85, 19.857], [6.329, 1.827, 22.398], [7.576, 1.866, 18.496], [1.077, 8.834, 22.392], [8.726, 0.084, 18.26], [4.825, -0.039, 19.83], [10.207, 8.834, 23.867], [1.08, 1.833, 22.394], [2.518, 1.834, 23.923], [8.419, 4.316, 19.802], [3.607, 4.928, 19.38], [0.779, 1.232, 16.603], [6.259, 3.522, 18.118], [4.954, 8.83, 23.865], [8.917, 3.578, 23.495], [4.96, 1.83, 23.871], [4.962, 5.334, 23.871], [7.765, 8.83, 23.93], [2.194, 3.583, 22.108], [10.343, 5.559, 17.604], [10.163, -0.457, 16.733], [10.166, 3.579, 21.909], [2.46, 8.7, 17.287], [0.762, 8.333, 13.505], [7.849, 6.326, 11.989], [5.234, 0.365, 16.302], [9.295, 2.743, 18.044], [5.044, 5.336, 15.733], [5.38, 2.621, 13.175], [0.241, 3.307, 16.433], [5.062, 2.304, 15.117], [1.986, 4.894, 16.313], [3.851, 7.809, 15.933], [6.73, 3.87, 15.806], [1.813, 1.18, 18.662], [9.031, 4.322, 15.298], [3.187, 5.726, 14.864], [6.596, -0.138, 14.385], [2.915, 1.954, 12.528], [9.458, 4.831, 13.316], [9.005, 8.33, 16.817], [1.547, 10.261, 13.073], [10.06, 6.587, 14.374]]}, "notes_on_the_results": {"known_limit": "Where our DFT code holds a lanthanide's 4f shell in the core, it uses pslibrary's PAW files with an added f projector. That projector was set by agreement with VASP, so a repeat in VASP isn't wholly independent. "}, "run_times": ["melt and quench of 2 cells with the learned potential PET-MAD, 64 runs (164 atoms): 2,118 to 5,476 s each on 4 vCPUs (AMD EPYC, Intel Xeon).", "r²SCAN relaxation in VASP, 128 runs (164 atoms): 1,031 to 5,583 s each on 16 vCPUs (AMD EPYC, Intel Xeon).", "HSE06 single point in VASP, 4 runs (164 atoms): 1,487 to 2,239 s each on 16 vCPUs (AMD EPYC)."]}